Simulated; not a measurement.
{"material": "amorphous B₀.₇Nb₀.₃O₁.₈ on 4H-SiC", "family": "amorphous insulators on GaN and silicon carbide", "design": {"channel": "4H-SiC", "host": "B", "guest": "Nb", "share": 0.3, "nitrogen": 0}, "what": "one periodic stack of amorphous B₀.₇Nb₀.₃O₁.₈ and 4H-SiC(0001), with two interfaces", "formula": "Nb12B28C120H24O84Si120", "method": "Quenched from the melt with the learned potential PET-MAD, and partly relaxed in r²SCAN with the channel's inner planes held. The barriers use this stack's line-up, HSE06 edges for the channel, and dielectric-dependent PBE0 edges for the vibrating glass. The channel is two mirrored halves, whose backs are capped with hydrogen and face each other across a gap.", "check_against_measurements": {"summary": "Barriers for holes were compared with 18 photoemission values from three groups, mostly of simple oxides on GaN. A change of insulator within one group's values was 0.63 eV off, against 1.03 eV for predicting no change, but among the metal oxides alone it was hardly better than predicting no change. Barriers for electrons failed the same check (1.6 eV off, no better than no change), and oxynitrides, the interface's own dipole and the other properties are unchecked.", "properties": {"barrier for holes": {"bar": "missed, with an error in a change of 0.63 eV, where 0.5 was allowed and predicting no change gives 1.03", "least_change_taken_as_resolved": "0.65 eV"}}, "failed": {"barrier for electrons": "an error in a change of 1.63 eV, against a bar of 0.50 and 1.60 for predicting no change"}}, "known_limit": "Against 12 measured cases on GaN and SiC, ten of this method's conduction edges were within about 0.8 eV, as often high as low. MgO's was about 3 eV too low, and that of an oxide of Al and Ti 1.5 eV too high. So a change in the barrier for electrons between insulators was no better than predicting none.", "caveats": ["By our own rule, a cell is partly crystallised if its cations' strongest Bragg peak is over half a perfect crystal's. Glassy ones have 0.15 to 0.4 of it, and some lie between.", "The hybrid's gaps of these glasses can miss those of real films by about 2 eV either way. Silica's is 9.9 eV against a measured 8.9 (Afanas'ev and Stesmans, 2000), and MgO's barriers on GaN are 2.3 eV for holes and 0.1 for electrons, against a measured 1.2 and 2.8 (Supardan and colleagues, 2019)."], "quench_ps": 13.8, "partly_crystallised": false, "strongest_bragg_peak_of_the_cations": 0.198, "barriers_ev": {"electrons": 1.002, "holes": 2.691}, "r2scan_gap_at_one_k_point_ev": 2.333, "largest_force_left_ev_angstrom": 0.378, "structure_from_learned_potential": {"lattice_angstrom": [[9.228, 5.328, 0.0], [-9.228, 5.328, 0.0], [0.0, 0.0, 47.566]], "sites_fractional": [["Si", 0.9986, 0.5019, 0.5766], ["Si", 0.1705, 0.8394, 0.5756], ["Si", 0.9981, 0.9993, 0.5752], ["Si", 0.1657, 0.3335, 0.5756], ["Si", 0.3319, 0.6712, 0.5778], ["Si", 0.3292, 0.1636, 0.5734], ["Si", 0.5015, 0.5044, 0.5761], ["Si", 0.6636, 0.8307, 0.577], ["Si", 0.4948, 0.004, 0.5746], ["Si", 0.6625, 0.3355, 0.5768], ["Si", 0.8277, 0.6682, 0.5777], ["Si", 0.8295, 0.1664, 0.5741], ["C", 0.1653, 0.6684, 0.5636], ["C", 0.3312, 0.0008, 0.5598], ["C", 0.1636, 0.1673, 0.5621], ["C", 0.3317, 0.5028, 0.5641], ["C", 0.499, 0.8358, 0.5639], ["C", 0.4972, 0.3345, 0.5631], ["C", 0.6657, 0.6685, 0.562], ["C", 0.8306, 0.9988, 0.5632], ["C", 0.6647, 0.1699, 0.5627], ["C", 0.831, 0.5016, 0.5642], ["C", 0.9983, 0.8325, 0.5639], ["C", 0.999, 0.3346, 0.5632], ["Si", 0.1667, 0.6671, 0.5236], ["Si", 0.3328, 0.9998, 0.5218], ["Si", 0.166, 0.1666, 0.5227], ["Si", 0.3332, 0.5009, 0.5237], ["Si", 0.4996, 0.8332, 0.5237], ["Si", 0.5, 0.3338, 0.5232], ["Si", 0.6667, 0.6671, 0.5231], ["Si", 0.8325, 0.9991, 0.5232], ["Si", 0.6661, 0.1675, 0.523], ["Si", 0.8328, 0.5005, 0.5239], ["Si", 0.9995, 0.8328, 0.5236], ["Si", 0.0001, 0.3339, 0.5232], ["C", 0.1667, 0.5, 0.5101], ["C", 0.3333, 0.8333, 0.5101], ["C", 0.1667, 1.0, 0.5101], ["C", 0.3333, 0.3333, 0.5101], ["C", 0.5, 0.6667, 0.5101], ["C", 0.5, 0.1667, 0.5101], ["C", 0.6667, 0.5, 0.5101], ["C", 0.8333, 0.8333, 0.5101], ["C", 0.6667, 1.0, 0.5101], ["C", 0.8333, 0.3333, 0.5101], ["C", 0.0, 0.6667, 0.5101], ["C", 0.0, 0.1667, 0.5101], ["Si", 0.1667, 0.5, 0.4703], ["Si", 0.3333, 0.8333, 0.4703], ["Si", 0.1667, 1.0, 0.4703], ["Si", 0.3333, 0.3333, 0.4703], ["Si", 0.5, 0.6667, 0.4703], ["Si", 0.5, 0.1667, 0.4703], ["Si", 0.6667, 0.5, 0.4703], ["Si", 0.8333, 0.8333, 0.4703], ["Si", 0.6667, 1.0, 0.4703], ["Si", 0.8333, 0.3333, 0.4703], ["Si", 0.0, 0.6667, 0.4703], ["Si", 0.0, 0.1667, 0.4703], ["C", 0.1667, 0.6667, 0.457], ["C", 0.3333, 0.0, 0.457], ["C", 0.1667, 0.1667, 0.457], ["C", 0.3333, 0.5, 0.457], ["C", 0.5, 0.8333, 0.457], ["C", 0.5, 0.3333, 0.457], ["C", 0.6667, 0.6667, 0.457], ["C", 0.8333, 0.0, 0.457], ["C", 0.6667, 0.1667, 0.457], ["C", 0.8333, 0.5, 0.457], ["C", 0.0, 0.8333, 0.457], ["C", 0.0, 0.3333, 0.457], ["Si", 0.1667, 0.6667, 0.4173], ["Si", 0.3333, 0.0, 0.4173], ["Si", 0.1667, 0.1667, 0.4173], ["Si", 0.3333, 0.5, 0.4173], ["Si", 0.5, 0.8333, 0.4173], ["Si", 0.5, 0.3333, 0.4173], ["Si", 0.6667, 0.6667, 0.4173], ["Si", 0.8333, 0.0, 0.4173], ["Si", 0.6667, 0.1667, 0.4173], ["Si", 0.8333, 0.5, 0.4173], ["Si", 0.0, 0.8333, 0.4173], ["Si", 0.0, 0.3333, 0.4173], ["C", 1.0, 0.5, 0.4042], ["C", 0.1667, 0.8333, 0.4042], ["C", 0.0, 0.0, 0.4042], ["C", 0.1667, 0.3333, 0.4042], ["C", 0.3333, 0.6667, 0.4042], ["C", 0.3333, 0.1667, 0.4042], ["C", 0.5, 0.5, 0.4042], ["C", 0.6667, 0.8333, 0.4042], ["C", 0.5, 1.0, 0.4042], ["C", 0.6667, 0.3333, 0.4042], ["C", 0.8333, 0.6667, 0.4042], ["C", 0.8333, 0.1667, 0.4042], ["Si", 1.0, 0.5, 0.3644], ["Si", 0.1667, 0.8333, 0.3644], ["Si", 0.0, 0.0, 0.3644], ["Si", 0.1667, 0.3333, 0.3644], ["Si", 0.3333, 0.6667, 0.3644], ["Si", 0.3333, 0.1667, 0.3644], ["Si", 0.5, 0.5, 0.3644], ["Si", 0.6667, 0.8333, 0.3644], ["Si", 0.5, 1.0, 0.3644], ["Si", 0.6667, 0.3333, 0.3644], ["Si", 0.8333, 0.6667, 0.3644], ["Si", 0.8333, 0.1667, 0.3644], ["C", 0.1667, 0.6667, 0.3511], ["C", 0.3333, 0.0, 0.3511], ["C", 0.1667, 0.1667, 0.3511], ["C", 0.3333, 0.5, 0.3511], ["C", 0.5, 0.8333, 0.3511], ["C", 0.5, 0.3333, 0.3511], ["C", 0.6667, 0.6667, 0.3511], ["C", 0.8333, 0.0, 0.3511], ["C", 0.6667, 0.1667, 0.3511], ["C", 0.8333, 0.5, 0.3511], ["C", 0.0, 0.8333, 0.3511], ["C", 0.0, 0.3333, 0.3511], ["H", 0.1667, 0.6667, 0.3286], ["H", 0.3333, 0.0, 0.3286], ["H", 0.1667, 0.1667, 0.3286], ["H", 0.3333, 0.5, 0.3286], ["H", 0.5, 0.8333, 0.3286], ["H", 0.5, 0.3333, 0.3286], ["H", 0.6667, 0.6667, 0.3286], ["H", 0.8333, 0.0, 0.3286], ["H", 0.6667, 0.1667, 0.3286], ["H", 0.8333, 0.5, 0.3286], ["H", 0.0, 0.8333, 0.3286], ["H", 0.0, 0.3333, 0.3286], ["Si", 0.9954, 0.4924, 0.999], ["Si", 0.1658, 0.8331, 0.0012], ["Si", 0.0005, 0.9969, 0.9994], ["Si", 0.1591, 0.3309, 0.0015], ["Si", 0.3337, 0.6639, 0.0], ["Si", 0.3299, 0.1664, 0.0012], ["Si", 0.493, 0.5025, 0.999], ["Si", 0.6689, 0.8412, 0.9988], ["Si", 0.5006, 0.0028, 0.9992], ["Si", 0.6596, 0.3311, 0.9983], ["Si", 0.8339, 0.6687, 0.999], ["Si", 0.8319, 0.1688, 0.0019], ["C", 0.1649, 0.6636, 0.012], ["C", 0.3339, 0.0004, 0.0132], ["C", 0.1637, 0.1652, 0.0133], ["C", 0.3288, 0.4977, 0.014], ["C", 0.4994, 0.8351, 0.0124], ["C", 0.4974, 0.3366, 0.0125], ["C", 0.6653, 0.6693, 0.0111], ["C", 0.8352, 0.0015, 0.0131], ["C", 0.6635, 0.1681, 0.0134], ["C", 0.8293, 0.4984, 0.0113], ["C", 0.9985, 0.8314, 0.0141], ["C", 0.9963, 0.3323, 0.0152], ["Si", 0.1661, 0.6656, 0.0524], ["Si", 0.3339, 0.0001, 0.053], ["Si", 0.1658, 0.1661, 0.053], ["Si", 0.3326, 0.4995, 0.0532], ["Si", 0.5001, 0.834, 0.0525], ["Si", 0.4999, 0.3345, 0.0526], ["Si", 0.6666, 0.6674, 0.0521], ["Si", 0.8338, 0.9999, 0.0528], ["Si", 0.6659, 0.1672, 0.0529], ["Si", 0.8325, 0.4995, 0.0521], ["Si", 0.9994, 0.8328, 0.0531], ["Si", 0.9994, 0.3334, 0.0537], ["C", 0.1667, 0.5, 0.0661], ["C", 0.3333, 0.8333, 0.0661], ["C", 0.1667, 1.0, 0.0661], ["C", 0.3333, 0.3333, 0.0661], ["C", 0.5, 0.6667, 0.0661], ["C", 0.5, 0.1667, 0.0661], ["C", 0.6667, 0.5, 0.0661], ["C", 0.8333, 0.8333, 0.0661], ["C", 0.6667, 1.0, 0.0661], ["C", 0.8333, 0.3333, 0.0661], ["C", 0.0, 0.6667, 0.0661], ["C", 0.0, 0.1667, 0.0661], ["Si", 0.1667, 0.5, 0.1059], ["Si", 0.3333, 0.8333, 0.1059], ["Si", 0.1667, 1.0, 0.1059], ["Si", 0.3333, 0.3333, 0.1059], ["Si", 0.5, 0.6667, 0.1059], ["Si", 0.5, 0.1667, 0.1059], ["Si", 0.6667, 0.5, 0.1059], ["Si", 0.8333, 0.8333, 0.1059], ["Si", 0.6667, 1.0, 0.1059], ["Si", 0.8333, 0.3333, 0.1059], ["Si", 0.0, 0.6667, 0.1059], ["Si", 0.0, 0.1667, 0.1059], ["C", 0.1667, 0.6667, 0.1191], ["C", 0.3333, 0.0, 0.1191], ["C", 0.1667, 0.1667, 0.1191], ["C", 0.3333, 0.5, 0.1191], ["C", 0.5, 0.8333, 0.1191], ["C", 0.5, 0.3333, 0.1191], ["C", 0.6667, 0.6667, 0.1191], ["C", 0.8333, 0.0, 0.1191], ["C", 0.6667, 0.1667, 0.1191], ["C", 0.8333, 0.5, 0.1191], ["C", 0.0, 0.8333, 0.1191], ["C", 0.0, 0.3333, 0.1191], ["Si", 0.1667, 0.6667, 0.1588], ["Si", 0.3333, 0.0, 0.1588], ["Si", 0.1667, 0.1667, 0.1588], ["Si", 0.3333, 0.5, 0.1588], ["Si", 0.5, 0.8333, 0.1588], ["Si", 0.5, 0.3333, 0.1588], ["Si", 0.6667, 0.6667, 0.1588], ["Si", 0.8333, 0.0, 0.1588], ["Si", 0.6667, 0.1667, 0.1588], ["Si", 0.8333, 0.5, 0.1588], ["Si", 0.0, 0.8333, 0.1588], ["Si", 0.0, 0.3333, 0.1588], ["C", 1.0, 0.5, 0.1719], ["C", 0.1667, 0.8333, 0.1719], ["C", 0.0, 0.0, 0.1719], ["C", 0.1667, 0.3333, 0.1719], ["C", 0.3333, 0.6667, 0.1719], ["C", 0.3333, 0.1667, 0.1719], ["C", 0.5, 0.5, 0.1719], ["C", 0.6667, 0.8333, 0.1719], ["C", 0.5, 1.0, 0.1719], ["C", 0.6667, 0.3333, 0.1719], ["C", 0.8333, 0.6667, 0.1719], ["C", 0.8333, 0.1667, 0.1719], ["Si", 1.0, 0.5, 0.2117], ["Si", 0.1667, 0.8333, 0.2117], ["Si", 0.0, 0.0, 0.2117], ["Si", 0.1667, 0.3333, 0.2117], ["Si", 0.3333, 0.6667, 0.2117], ["Si", 0.3333, 0.1667, 0.2117], ["Si", 0.5, 0.5, 0.2117], ["Si", 0.6667, 0.8333, 0.2117], ["Si", 0.5, 1.0, 0.2117], ["Si", 0.6667, 0.3333, 0.2117], ["Si", 0.8333, 0.6667, 0.2117], ["Si", 0.8333, 0.1667, 0.2117], ["C", 0.1667, 0.6667, 0.225], ["C", 0.3333, 0.0, 0.225], ["C", 0.1667, 0.1667, 0.225], ["C", 0.3333, 0.5, 0.225], ["C", 0.5, 0.8333, 0.225], ["C", 0.5, 0.3333, 0.225], ["C", 0.6667, 0.6667, 0.225], ["C", 0.8333, 0.0, 0.225], ["C", 0.6667, 0.1667, 0.225], ["C", 0.8333, 0.5, 0.225], ["C", 0.0, 0.8333, 0.225], ["C", 0.0, 0.3333, 0.225], ["H", 0.1667, 0.6667, 0.2475], ["H", 0.3333, 0.0, 0.2475], ["H", 0.1667, 0.1667, 0.2475], ["H", 0.3333, 0.5, 0.2475], ["H", 0.5, 0.8333, 0.2475], ["H", 0.5, 0.3333, 0.2475], ["H", 0.6667, 0.6667, 0.2475], ["H", 0.8333, 0.0, 0.2475], ["H", 0.6667, 0.1667, 0.2475], ["H", 0.8333, 0.5, 0.2475], ["H", 0.0, 0.8333, 0.2475], ["H", 0.0, 0.3333, 0.2475], ["O", 0.1637, 0.8383, 0.9669], ["Nb", 0.662, 0.0036, 0.9378], ["O", 0.6571, 0.3375, 0.6113], ["O", 0.2331, 0.1667, 0.6625], ["B", 0.3022, 0.9499, 0.894], ["Nb", 0.8197, 0.5405, 0.7951], ["O", 0.6447, 0.1205, 0.7184], ["O", 0.4012, 0.5582, 0.8348], ["O", 0.3368, 0.3346, 0.7461], ["O", 0.9991, 0.4984, 0.6107], ["O", 0.2708, 0.712, 0.9109], ["B", 0.1283, 0.623, 0.9161], ["O", 0.9848, 0.46, 0.9656], ["B", 0.0356, 0.8665, 0.7858], ["B", 0.5445, 0.1097, 0.8849], ["O", 0.2938, 0.8705, 0.8151], ["O", 0.6484, 0.2304, 0.6552], ["O", 0.894, 0.2029, 0.72], ["O", 0.4314, 0.3668, 0.8542], ["O", 0.3333, 0.1633, 0.9668], ["B", 0.0255, 0.9712, 0.7374], ["O", 0.5951, 0.1452, 0.9126], ["O", 0.5994, 0.2093, 0.8637], ["O", 0.5187, 0.5204, 0.6097], ["O", 0.9317, 0.3777, 0.6546], ["B", 0.0163, 0.1961, 0.7263], ["O", 0.997, 0.8759, 0.7592], ["Nb", 0.0149, 0.8216, 0.9426], ["B", 0.0332, 0.4821, 0.6379], ["B", 0.7563, 0.0924, 0.716], ["B", 0.2532, 0.9741, 0.8164], ["O", 0.0036, 0.007, 0.6102], ["O", 0.2073, 0.8722, 0.6093], ["O", 0.3579, 0.7592, 0.7376], ["O", 0.3336, 0.091, 0.8334], ["O", 0.827, 0.1727, 0.9676], ["O", 0.4737, 0.5148, 0.9647], ["B", 0.3355, 0.0086, 0.6164], ["B", 0.4117, 0.5861, 0.9509], ["B", 0.4356, 0.7485, 0.7592], ["O", 0.41, 0.5895, 0.9223], ["O", 0.0075, 0.9771, 0.9655], ["O", 0.6782, 0.0, 0.6622], ["B", 0.2777, 0.6879, 0.6377], ["Nb", 0.2695, 0.3034, 0.8936], ["B", 0.5636, 0.677, 0.7271], ["O", 0.6636, 0.4931, 0.7677], ["O", 0.5236, 0.2349, 0.7377], ["O", 0.5344, 0.8526, 0.9162], ["O", 0.7302, 0.8124, 0.6674], ["O", 0.661, 0.8148, 0.6112], ["O", 0.9606, 0.1503, 0.6581], ["O", 0.9558, 0.6903, 0.705], ["O", 0.5184, 0.2097, 0.794], ["Nb", 0.6524, 0.6647, 0.6369], ["Nb", 0.7909, 0.1826, 0.6463], ["O", 0.9156, 0.4634, 0.7825], ["O", 0.7067, 0.4357, 0.8264], ["B", 0.3551, 0.1695, 0.6537], ["O", 0.35, 0.6537, 0.9659], ["O", 0.1435, 0.8579, 0.6743], ["O", 0.8188, 0.1621, 0.6087], ["O", 0.5155, 0.0202, 0.964], ["Nb", 0.4852, 0.3268, 0.7682], ["Nb", 0.9945, 0.3126, 0.9402], ["O", 0.4759, 0.293, 0.6473], ["B", 0.3612, 0.5736, 0.862], ["Nb", 0.5153, 0.2624, 0.8335], ["Nb", 0.7668, 0.5657, 0.7009], ["B", 0.251, 0.7933, 0.7418], ["O", 0.8093, 0.6725, 0.6117], ["O", 0.151, 0.9785, 0.7997], ["O", 0.7219, 0.559, 0.6635], ["O", 0.4726, 0.5743, 0.6588], ["O", 0.3775, 0.4113, 0.6978], ["O", 0.8394, 0.1374, 0.9194], ["B", 0.0946, 0.8371, 0.7036], ["Nb", 0.0994, 0.1585, 0.6359], ["O", 0.3325, 0.6822, 0.6119], ["O", 0.4711, 0.022, 0.608], ["O", 0.1649, 0.5667, 0.6492], ["O", 0.4309, 0.3866, 0.806], ["O", 0.7311, 0.3762, 0.7107], ["O", 0.3091, 0.0085, 0.9204], ["B", 0.4031, 0.7058, 0.9064], ["O", 0.4249, 0.979, 0.8796], ["O", 0.6271, 0.3117, 0.9639], ["O", 0.2092, 0.7956, 0.7693], ["O", 0.1436, 0.3052, 0.7159], ["O", 0.8518, 0.6854, 0.9641], ["O", 0.3119, 0.1301, 0.6073], ["O", 0.4773, 0.6622, 0.7046], ["O", 0.2507, 0.4444, 0.8735], ["B", 0.4396, 0.5484, 0.6864], ["O", 0.0591, 0.4716, 0.9152], ["O", 0.345, 0.0319, 0.6483], ["O", 0.0065, 0.0872, 0.7427], ["O", 0.0609, 0.9482, 0.7115], ["O", 0.0437, 0.685, 0.9219], ["O", 0.4096, 0.775, 0.7863], ["B", 0.7116, 0.9163, 0.6796], ["O", 0.1354, 0.3247, 0.9676], ["Nb", 0.4659, 0.1876, 0.9386], ["B", 0.2634, 0.886, 0.6615], ["B", 0.6367, 0.2438, 0.7224], ["O", 0.6755, 0.8734, 0.9646], ["O", 0.7328, 0.9572, 0.7074], ["B", 0.1066, 0.9738, 0.8888], ["O", 0.944, 0.7429, 0.8006], ["O", 0.2021, 0.8316, 0.72], ["O", 0.6698, 0.64, 0.7224], ["O", 0.133, 0.2699, 0.9189], ["O", 0.4317, 0.3046, 0.9139], ["O", 0.4277, 0.6948, 0.8768], ["O", 0.1632, 0.1143, 0.8786], ["B", 0.3029, 0.8098, 0.7905], ["B", 0.2858, 0.3491, 0.7205], ["O", 0.3306, 0.8118, 0.6534], ["B", 0.4167, 0.4419, 0.831], ["B", 0.5965, 0.2918, 0.6372], ["O", 0.1733, 0.8984, 0.8796], ["O", 0.1601, 0.3157, 0.6107], ["O", 0.0012, 0.9169, 0.9087], ["O", 0.5422, 0.7148, 0.7533]]}, "structure_after_r2scan": {"lattice_angstrom": [[9.228, 5.328, 0.0], [-9.228, 5.328, 0.0], [0.0, 0.0, 47.566]], "sites_fractional": [["Si", 0.9991, 0.5006, 0.5764], ["Si", 0.171, 0.837, 0.5757], ["Si", 0.9988, 0.9987, 0.5754], ["Si", 0.1673, 0.3332, 0.5755], ["Si", 0.3324, 0.6685, 0.5775], ["Si", 0.3293, 0.162, 0.5739], ["Si", 0.5023, 0.5027, 0.5761], ["Si", 0.6645, 0.829, 0.5772], ["Si", 0.4958, 0.0028, 0.5744], ["Si", 0.6638, 0.3339, 0.5769], ["Si", 0.8299, 0.6668, 0.5771], ["Si", 0.8299, 0.1653, 0.5749], ["C", 0.1659, 0.6668, 0.5635], ["C", 0.3313, 0.9996, 0.56], ["C", 0.1645, 0.1665, 0.5622], ["C", 0.3332, 0.5017, 0.5639], ["C", 0.4996, 0.8345, 0.5641], ["C", 0.4975, 0.3325, 0.5634], ["C", 0.6665, 0.6672, 0.562], ["C", 0.8311, 0.9982, 0.5636], ["C", 0.6658, 0.1686, 0.5628], ["C", 0.8317, 0.5, 0.564], ["C", 0.9999, 0.8324, 0.5639], ["C", 0.9994, 0.3332, 0.5635], ["Si", 0.1667, 0.6669, 0.5236], ["Si", 0.3328, 0.9996, 0.5219], ["Si", 0.1662, 0.1665, 0.5228], ["Si", 0.3335, 0.5006, 0.5236], ["Si", 0.4999, 0.8331, 0.5237], ["Si", 0.4999, 0.3333, 0.5234], ["Si", 0.6667, 0.6668, 0.5231], ["Si", 0.8325, 0.999, 0.5234], ["Si", 0.6664, 0.1673, 0.5231], ["Si", 0.8328, 0.5001, 0.5238], ["Si", 0.9999, 0.8328, 0.5236], ["Si", 0.0, 0.3334, 0.5233], ["C", 0.1667, 0.5, 0.5101], ["C", 0.3333, 0.8333, 0.5101], ["C", 0.1667, 1.0, 0.5101], ["C", 0.3333, 0.3333, 0.5101], ["C", 0.5, 0.6667, 0.5101], ["C", 0.5, 0.1667, 0.5101], ["C", 0.6667, 0.5, 0.5101], ["C", 0.8333, 0.8333, 0.5101], ["C", 0.6667, 1.0, 0.5101], ["C", 0.8333, 0.3333, 0.5101], ["C", 0.0, 0.6667, 0.5101], ["C", 0.0, 0.1667, 0.5101], ["Si", 0.1667, 0.5, 0.4703], ["Si", 0.3333, 0.8333, 0.4703], ["Si", 0.1667, 1.0, 0.4703], ["Si", 0.3333, 0.3333, 0.4703], ["Si", 0.5, 0.6667, 0.4703], ["Si", 0.5, 0.1667, 0.4703], ["Si", 0.6667, 0.5, 0.4703], ["Si", 0.8333, 0.8333, 0.4703], ["Si", 0.6667, 1.0, 0.4703], ["Si", 0.8333, 0.3333, 0.4703], ["Si", 0.0, 0.6667, 0.4703], ["Si", 0.0, 0.1667, 0.4703], ["C", 0.1667, 0.6667, 0.457], ["C", 0.3333, 0.0, 0.457], ["C", 0.1667, 0.1667, 0.457], ["C", 0.3333, 0.5, 0.457], ["C", 0.5, 0.8333, 0.457], ["C", 0.5, 0.3333, 0.457], ["C", 0.6667, 0.6667, 0.457], ["C", 0.8333, 0.0, 0.457], ["C", 0.6667, 0.1667, 0.457], ["C", 0.8333, 0.5, 0.457], ["C", 0.0, 0.8333, 0.457], ["C", 0.0, 0.3333, 0.457], ["Si", 0.1667, 0.6667, 0.4173], ["Si", 0.3333, 0.0, 0.4173], ["Si", 0.1667, 0.1667, 0.4173], ["Si", 0.3333, 0.5, 0.4173], ["Si", 0.5, 0.8333, 0.4173], ["Si", 0.5, 0.3333, 0.4173], ["Si", 0.6667, 0.6667, 0.4173], ["Si", 0.8333, 0.0, 0.4173], ["Si", 0.6667, 0.1667, 0.4173], ["Si", 0.8333, 0.5, 0.4173], ["Si", 0.0, 0.8333, 0.4173], ["Si", 0.0, 0.3333, 0.4173], ["C", 1.0, 0.5, 0.4042], ["C", 0.1667, 0.8333, 0.4042], ["C", 0.0, 0.0, 0.4042], ["C", 0.1667, 0.3333, 0.4042], ["C", 0.3333, 0.6667, 0.4042], ["C", 0.3333, 0.1667, 0.4042], ["C", 0.5, 0.5, 0.4042], ["C", 0.6667, 0.8333, 0.4042], ["C", 0.5, 1.0, 0.4042], ["C", 0.6667, 0.3333, 0.4042], ["C", 0.8333, 0.6667, 0.4042], ["C", 0.8333, 0.1667, 0.4042], ["Si", 1.0, 0.5, 0.3644], ["Si", 0.1667, 0.8333, 0.3644], ["Si", 0.0, 0.0, 0.3644], ["Si", 0.1667, 0.3333, 0.3644], ["Si", 0.3333, 0.6667, 0.3644], ["Si", 0.3333, 0.1667, 0.3644], ["Si", 0.5, 0.5, 0.3644], ["Si", 0.6667, 0.8333, 0.3644], ["Si", 0.5, 1.0, 0.3644], ["Si", 0.6667, 0.3333, 0.3644], ["Si", 0.8333, 0.6667, 0.3644], ["Si", 0.8333, 0.1667, 0.3644], ["C", 0.1667, 0.6667, 0.3511], ["C", 0.3333, 0.0, 0.3511], ["C", 0.1667, 0.1667, 0.3511], ["C", 0.3333, 0.5, 0.3511], ["C", 0.5, 0.8333, 0.3511], ["C", 0.5, 0.3333, 0.3511], ["C", 0.6667, 0.6667, 0.3511], ["C", 0.8333, 0.0, 0.3511], ["C", 0.6667, 0.1667, 0.3511], ["C", 0.8333, 0.5, 0.3511], ["C", 0.0, 0.8333, 0.3511], ["C", 0.0, 0.3333, 0.3511], ["H", 0.1667, 0.6667, 0.3286], ["H", 0.3333, 0.0, 0.3286], ["H", 0.1667, 0.1667, 0.3286], ["H", 0.3333, 0.5, 0.3286], ["H", 0.5, 0.8333, 0.3286], ["H", 0.5, 0.3333, 0.3286], ["H", 0.6667, 0.6667, 0.3286], ["H", 0.8333, 0.0, 0.3286], ["H", 0.6667, 0.1667, 0.3286], ["H", 0.8333, 0.5, 0.3286], ["H", 0.0, 0.8333, 0.3286], ["H", 0.0, 0.3333, 0.3286], ["Si", 0.9964, 0.4912, 0.999], ["Si", 0.1675, 0.8327, 0.0013], ["Si", 0.0016, 0.9953, 0.9993], ["Si", 0.161, 0.3299, 0.0017], ["Si", 0.3349, 0.6631, 1.0], ["Si", 0.3317, 0.1656, 0.0014], ["Si", 0.4947, 0.5014, 0.9994], ["Si", 0.6702, 0.8396, 0.9994], ["Si", 0.5027, 0.0016, 0.9996], ["Si", 0.6618, 0.3305, 0.9991], ["Si", 0.8356, 0.6672, 0.999], ["Si", 0.8332, 0.1679, 0.0021], ["C", 0.166, 0.6628, 0.0118], ["C", 0.3354, 0.9997, 0.0134], ["C", 0.165, 0.1642, 0.0132], ["C", 0.3298, 0.4969, 0.0141], ["C", 0.5002, 0.8336, 0.0126], ["C", 0.4987, 0.3358, 0.0127], ["C", 0.667, 0.6682, 0.0112], ["C", 0.8367, 0.0008, 0.0132], ["C", 0.6653, 0.1672, 0.0137], ["C", 0.8312, 0.4979, 0.0115], ["C", 0.9997, 0.8304, 0.0141], ["C", 0.9981, 0.3317, 0.0151], ["Si", 0.1663, 0.6653, 0.0524], ["Si", 0.3341, 0.9999, 0.053], ["Si", 0.1659, 0.1659, 0.0529], ["Si", 0.3326, 0.4992, 0.0532], ["Si", 0.5001, 0.8337, 0.0526], ["Si", 0.4999, 0.3342, 0.0527], ["Si", 0.667, 0.6671, 0.0521], ["Si", 0.8343, 0.9999, 0.0528], ["Si", 0.6661, 0.1669, 0.053], ["Si", 0.8329, 0.4994, 0.0521], ["Si", 0.9995, 0.8326, 0.0531], ["Si", 0.9997, 0.3333, 0.0537], ["C", 0.1667, 0.5, 0.0661], ["C", 0.3333, 0.8333, 0.0661], ["C", 0.1667, 1.0, 0.0661], ["C", 0.3333, 0.3333, 0.0661], ["C", 0.5, 0.6667, 0.0661], ["C", 0.5, 0.1667, 0.0661], ["C", 0.6667, 0.5, 0.0661], ["C", 0.8333, 0.8333, 0.0661], ["C", 0.6667, 1.0, 0.0661], ["C", 0.8333, 0.3333, 0.0661], ["C", 0.0, 0.6667, 0.0661], ["C", 0.0, 0.1667, 0.0661], ["Si", 0.1667, 0.5, 0.1059], ["Si", 0.3333, 0.8333, 0.1059], ["Si", 0.1667, 1.0, 0.1059], ["Si", 0.3333, 0.3333, 0.1059], ["Si", 0.5, 0.6667, 0.1059], ["Si", 0.5, 0.1667, 0.1059], ["Si", 0.6667, 0.5, 0.1059], ["Si", 0.8333, 0.8333, 0.1059], ["Si", 0.6667, 1.0, 0.1059], ["Si", 0.8333, 0.3333, 0.1059], ["Si", 0.0, 0.6667, 0.1059], ["Si", 0.0, 0.1667, 0.1059], ["C", 0.1667, 0.6667, 0.1191], ["C", 0.3333, 0.0, 0.1191], ["C", 0.1667, 0.1667, 0.1191], ["C", 0.3333, 0.5, 0.1191], ["C", 0.5, 0.8333, 0.1191], ["C", 0.5, 0.3333, 0.1191], ["C", 0.6667, 0.6667, 0.1191], ["C", 0.8333, 0.0, 0.1191], ["C", 0.6667, 0.1667, 0.1191], ["C", 0.8333, 0.5, 0.1191], ["C", 0.0, 0.8333, 0.1191], ["C", 0.0, 0.3333, 0.1191], ["Si", 0.1667, 0.6667, 0.1588], ["Si", 0.3333, 0.0, 0.1588], ["Si", 0.1667, 0.1667, 0.1588], ["Si", 0.3333, 0.5, 0.1588], ["Si", 0.5, 0.8333, 0.1588], ["Si", 0.5, 0.3333, 0.1588], ["Si", 0.6667, 0.6667, 0.1588], ["Si", 0.8333, 0.0, 0.1588], ["Si", 0.6667, 0.1667, 0.1588], ["Si", 0.8333, 0.5, 0.1588], ["Si", 0.0, 0.8333, 0.1588], ["Si", 0.0, 0.3333, 0.1588], ["C", 1.0, 0.5, 0.1719], ["C", 0.1667, 0.8333, 0.1719], ["C", 0.0, 0.0, 0.1719], ["C", 0.1667, 0.3333, 0.1719], ["C", 0.3333, 0.6667, 0.1719], ["C", 0.3333, 0.1667, 0.1719], ["C", 0.5, 0.5, 0.1719], ["C", 0.6667, 0.8333, 0.1719], ["C", 0.5, 1.0, 0.1719], ["C", 0.6667, 0.3333, 0.1719], ["C", 0.8333, 0.6667, 0.1719], ["C", 0.8333, 0.1667, 0.1719], ["Si", 1.0, 0.5, 0.2117], ["Si", 0.1667, 0.8333, 0.2117], ["Si", 0.0, 0.0, 0.2117], ["Si", 0.1667, 0.3333, 0.2117], ["Si", 0.3333, 0.6667, 0.2117], ["Si", 0.3333, 0.1667, 0.2117], ["Si", 0.5, 0.5, 0.2117], ["Si", 0.6667, 0.8333, 0.2117], ["Si", 0.5, 1.0, 0.2117], ["Si", 0.6667, 0.3333, 0.2117], ["Si", 0.8333, 0.6667, 0.2117], ["Si", 0.8333, 0.1667, 0.2117], ["C", 0.1667, 0.6667, 0.225], ["C", 0.3333, 0.0, 0.225], ["C", 0.1667, 0.1667, 0.225], ["C", 0.3333, 0.5, 0.225], ["C", 0.5, 0.8333, 0.225], ["C", 0.5, 0.3333, 0.225], ["C", 0.6667, 0.6667, 0.225], ["C", 0.8333, 0.0, 0.225], ["C", 0.6667, 0.1667, 0.225], ["C", 0.8333, 0.5, 0.225], ["C", 0.0, 0.8333, 0.225], ["C", 0.0, 0.3333, 0.225], ["H", 0.1667, 0.6667, 0.2475], ["H", 0.3333, 0.0, 0.2475], ["H", 0.1667, 0.1667, 0.2475], ["H", 0.3333, 0.5, 0.2475], ["H", 0.5, 0.8333, 0.2475], ["H", 0.5, 0.3333, 0.2475], ["H", 0.6667, 0.6667, 0.2475], ["H", 0.8333, 0.0, 0.2475], ["H", 0.6667, 0.1667, 0.2475], ["H", 0.8333, 0.5, 0.2475], ["H", 0.0, 0.8333, 0.2475], ["H", 0.0, 0.3333, 0.2475], ["O", 0.1687, 0.8402, 0.967], ["Nb", 0.672, 0.0036, 0.9386], ["O", 0.6612, 0.3368, 0.6114], ["O", 0.2396, 0.1611, 0.663], ["B", 0.3235, 0.9496, 0.8944], ["Nb", 0.9169, 0.5371, 0.7987], ["O", 0.7434, 0.1557, 0.7109], ["O", 0.468, 0.5752, 0.8351], ["O", 0.4292, 0.3454, 0.7479], ["O", 0.9987, 0.498, 0.6104], ["O", 0.2856, 0.7152, 0.9089], ["B", 0.1437, 0.6264, 0.9158], ["O", 0.9846, 0.4556, 0.9654], ["B", 0.0965, 0.8553, 0.796], ["B", 0.5722, 0.1117, 0.8871], ["O", 0.3936, 0.919, 0.8173], ["O", 0.6547, 0.2222, 0.6546], ["O", 0.9556, 0.1864, 0.7321], ["O", 0.531, 0.4076, 0.8541], ["O", 0.3372, 0.1606, 0.967], ["B", 0.081, 0.9539, 0.7493], ["O", 0.6124, 0.146, 0.9153], ["O", 0.6488, 0.2118, 0.8669], ["O", 0.5206, 0.5167, 0.61], ["O", 0.9418, 0.3768, 0.6541], ["B", 0.08, 0.1813, 0.7377], ["O", 0.0387, 0.8518, 0.7704], ["Nb", 0.019, 0.8175, 0.9429], ["B", 0.0353, 0.4882, 0.6375], ["B", 0.8368, 0.1041, 0.7165], ["B", 0.3279, 0.0011, 0.8211], ["O", 0.0045, 0.0072, 0.6105], ["O", 0.2093, 0.8663, 0.6095], ["O", 0.4048, 0.7595, 0.7402], ["O", 0.4002, 0.1241, 0.837], ["O", 0.8303, 0.1729, 0.9678], ["O", 0.4763, 0.5132, 0.9651], ["B", 0.3353, 0.0032, 0.6166], ["B", 0.4164, 0.5857, 0.9511], ["B", 0.5055, 0.7757, 0.7598], ["O", 0.4199, 0.591, 0.9226], ["O", 0.0082, 0.9731, 0.9653], ["O", 0.701, 0.9917, 0.6632], ["B", 0.2859, 0.6935, 0.6371], ["Nb", 0.2833, 0.2977, 0.8947], ["B", 0.6157, 0.6818, 0.7281], ["O", 0.7717, 0.5007, 0.7697], ["O", 0.6229, 0.2464, 0.7399], ["O", 0.5476, 0.8545, 0.9162], ["O", 0.7615, 0.8088, 0.6664], ["O", 0.6638, 0.8105, 0.6115], ["O", 0.9807, 0.1585, 0.6583], ["O", 0.9945, 0.7159, 0.6976], ["O", 0.5775, 0.2155, 0.7957], ["Nb", 0.6619, 0.6604, 0.6361], ["Nb", 0.8008, 0.1782, 0.6479], ["O", 0.0269, 0.4736, 0.7873], ["O", 0.795, 0.419, 0.8277], ["B", 0.3617, 0.1648, 0.6542], ["O", 0.3519, 0.6513, 0.9658], ["O", 0.2351, 0.887, 0.6867], ["O", 0.8187, 0.1609, 0.6098], ["O", 0.5204, 0.0188, 0.9645], ["Nb", 0.5827, 0.3461, 0.7695], ["Nb", 0.0011, 0.3136, 0.9405], ["O", 0.4831, 0.288, 0.6479], ["B", 0.4075, 0.5763, 0.8611], ["Nb", 0.5911, 0.2842, 0.8359], ["Nb", 0.8087, 0.5776, 0.6971], ["B", 0.2873, 0.7746, 0.7468], ["O", 0.8161, 0.6699, 0.6112], ["O", 0.2061, 0.9794, 0.8077], ["O", 0.7354, 0.5498, 0.6615], ["O", 0.491, 0.573, 0.6606], ["O", 0.4167, 0.4102, 0.7], ["O", 0.8525, 0.1343, 0.9201], ["B", 0.139, 0.8228, 0.7106], ["Nb", 0.1129, 0.1605, 0.635], ["O", 0.3319, 0.6707, 0.6117], ["O", 0.472, 0.0226, 0.6076], ["O", 0.161, 0.5897, 0.6492], ["O", 0.5386, 0.4304, 0.8058], ["O", 0.7975, 0.4014, 0.7076], ["O", 0.3267, 0.0055, 0.9209], ["B", 0.4179, 0.7065, 0.9058], ["O", 0.4499, 0.987, 0.8803], ["O", 0.6327, 0.3117, 0.9647], ["O", 0.2839, 0.8224, 0.7738], ["O", 0.2041, 0.2893, 0.7261], ["O", 0.8546, 0.6803, 0.9641], ["O", 0.3072, 0.1251, 0.6081], ["O", 0.5228, 0.6619, 0.7068], ["O", 0.2973, 0.4397, 0.87], ["B", 0.4738, 0.5464, 0.6886], ["O", 0.0773, 0.4752, 0.9156], ["O", 0.3514, 0.0276, 0.6481], ["O", 0.0728, 0.0759, 0.7547], ["O", 0.1241, 0.9365, 0.7238], ["O", 0.0584, 0.6862, 0.9222], ["O", 0.5026, 0.8261, 0.7863], ["B", 0.7556, 0.9199, 0.6787], ["O", 0.1379, 0.3219, 0.9676], ["Nb", 0.4746, 0.183, 0.94], ["B", 0.3109, 0.8969, 0.6648], ["B", 0.7232, 0.2674, 0.7201], ["O", 0.6785, 0.8703, 0.9652], ["O", 0.811, 0.9735, 0.705], ["B", 0.127, 0.9716, 0.8886], ["O", 0.0309, 0.7303, 0.8117], ["O", 0.1812, 0.7431, 0.7284], ["O", 0.7134, 0.6335, 0.7238], ["O", 0.146, 0.2715, 0.9186], ["O", 0.444, 0.3008, 0.9144], ["O", 0.4505, 0.6942, 0.8766], ["O", 0.183, 0.1128, 0.8785], ["B", 0.3935, 0.8545, 0.7927], ["B", 0.35, 0.3471, 0.7252], ["O", 0.3638, 0.8179, 0.6524], ["B", 0.5097, 0.476, 0.8308], ["B", 0.603, 0.2876, 0.6372], ["O", 0.1967, 0.8994, 0.8794], ["O", 0.1672, 0.3185, 0.6107], ["O", 0.0195, 0.915, 0.9082], ["O", 0.611, 0.742, 0.7531]]}, "definitions": "The barrier for holes is the channel's valence edge less the insulator's, and that for electrons is the insulator's conduction edge less the channel's. By our own rule, the glass's valence edge passes over one filled level for every 20 anions, which in oxides usually puts it 0.2 to 0.7 eV under the highest, and with nitrogen can put it further. Its conduction edge passes over up to as many empty levels that are spread over fewer than ten atoms.", "run_times": ["r²SCAN and HSE06 on the channel's crystal (8 atoms): 8 s on 16 vCPUs (Intel Xeon).", "melt, quench and vibrations of the glass with PET-MAD, 6 runs (112 atoms): 1,916 to 3,108 s each on 4 vCPUs (AMD EPYC).", "r²SCAN relaxation of the glass in the DFT code, 6 runs (112 atoms): 292 to 1,281 s each on 16 vCPUs (AMD EPYC, Intel Xeon).", "levels of the glass in the DFT code, once with HSE06 and twice with dielectric-dependent PBE0, 6 runs (112 atoms): 316 to 474 s each on 16 vCPUs (AMD EPYC, Intel Xeon).", "melt and quench of the insulator on the channel with PET-MAD, 10 runs (292 atoms): 987 to 1,894 s each on 16 vCPUs (AMD EPYC, Intel Xeon).", "r²SCAN relaxation of the stack in the DFT code, 10 runs (388 atoms): 258 to 511 s each on 16 vCPUs (AMD EPYC, Intel Xeon)."]}